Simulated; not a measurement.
{"material": "Hf0.5Zr0.5O2, as a (111) film at +2% biaxial strain", "wanted": "its permittivity, stiffness and piezoelectric constants", "series": ["Hf0.5Zr0.5O2, in a cell of 32 formula units, as a film at +2% strain: the film's plane changes", "Hf0.5Zr0.5O2, in a cell of 32 formula units, as a (111) film: the strain changes", "Fluorite oxides, in a cell of 32 formula units, as a (111) film at +2% strain: the host changes"], "method": "Plane-wave PAW DFT in our DFT code, at 0 K, in a neutral periodic cell of 32 formula units, Hf16Zr16O64, with a smooth cutoff centred at 570 eV (510 in HSE06). Structures were searched with the learned potential PET-MAD, and relaxed on the forces of r²SCAN+rVV10. The cations are in one fixed quasi-random arrangement. The film is a bulk cell with no surfaces, whose plane is held at this strain from the same composition's stress-free polar phase (positive is tensile). It can stretch and shear out of that plane. The other phases are clamped to that plane, each in the lowest of the orientations that fit it best. One that wasn't found may last in an orientation that fits less well. Values in r²SCAN, PBEsol and LDA are each relaxed again in that functional, on its own lattice. Gaps are between the last filled and the first empty level on four k-points that include Γ, after a search for lower electronic states, and HSE06's are on the r²SCAN+rVV10 structures. Optical permittivities and Born charges are by perturbation theory, on k-points that our DFT code refines. The ions' harmonic response, the stiffness and the Berry phases are by finite differences on the k-point (¼, ¼, ¼).", "definitions": "Permittivities are relative and at fixed strain, stiffnesses are at fixed field, and piezoelectric constants are the proper ones. All are those of one domain, with no part from moving walls, hopping defects or a change of phase. Axes 1, 2 and 3 are x, y and z, which lie along or near each cell's a, b and c. In the polar phase a is the long axis, and c points along the polarisation as counted from the fluorite structure. The tetragonal phase has a cell like the fluorite's, and its fourfold axis is that of its largest shift, which is usually a. d33f is along the normal of the film, with the plane across it clamped. A mean is a third of the trace. Stiffnesses are the slopes of the stress in the strained state, and C13 is that of σ3. The effective polar frequency is that at which one vibration with all the Born charges' strength would give the ions' part of the permittivity. The shifts are means along axis 3, for a field or a strain along it, and linearity is tested only there. Coordinations are Hoppe's effective ones.", "known_errors": ["Mean errors of r²SCAN+rVV10 against measurements at room temperature, with marks that were set beforehand: monoclinic and polar fluorites' static permittivity, 17% on 4 values (mark 25%); bulk yttria-stabilised zirconia's static permittivity, 21% on 4 values (mark 20%) and 44% on 1 change with doping, which misses; doped tetragonal and cubic films' static permittivity, 41% on 6 values (mark 25%), which misses; yttria-stabilised zirconia's optical permittivity, 9% on 1 value (mark 10%).", "For HfO2 and its alloys alone, the sizes were off by these amounts: static permittivity −31 to +145% (8 values).", "For ZrO2 and its alloys alone, the sizes were off by these amounts: static permittivity −11 to +27% (6 values); optical permittivity +9% (1 value).", "Laboratories differ by up to about half on these permittivities. Stiffnesses, piezoelectric constants, strained films and uncompensated vacancies weren't checked against measurements.", "Against denser k-meshes, in one or two doped cells, the semilocal permittivities, stiffnesses and e33 moved by 0.2% at most, and the shears' e by under 2%, but the one k-point splits tetragonal HfO2's two equal principal values by up to 6%.", "In 16 polar cells VASP, along our DFT code's patterns of shifts, differed on average by 2.9% in the ions' part of ε33, 3.7% in e33 and 0.6% in C33.", "In 3 doped hafnias, the standard deviation between two or three quasi-random arrangements was 0 to 2% in the monoclinic phase's mean static permittivity, 1 to 5% in the polar one's, 18 to 39% in the tetragonal one's and 7 to 43% in e33.", "In 5 doped zirconias, the standard deviation between two or three quasi-random arrangements was 0 to 1% in the monoclinic phase's mean static permittivity, 1 to 10% in the polar one's, 2 to 7% in the tetragonal one's and 3 to 32% in e33."], "phases": {"polar orthorhombic (Pca2₁)": {"mean_static_permittivity": {"r²SCAN+rVV10": 25.3, "r²SCAN": 26.4, "PBEsol": 26.9, "LDA": 24.9}, "static_permittivity_normal_to_the_film": {"r²SCAN+rVV10": 23.8, "r²SCAN": 24.7, "PBEsol": 25.2, "LDA": 23.6}, "static_permittivity_11_22_33": {"r²SCAN+rVV10": [21.2, 27.6, 27.1], "r²SCAN": [21.6, 29.1, 28.5], "PBEsol": [22.6, 29.8, 28.1], "LDA": [21.4, 27.6, 25.8]}, "mean_optical_permittivity": {"r²SCAN+rVV10": 4.89, "r²SCAN": 4.86, "PBEsol": 5.32, "LDA": 5.32}, "e33_C_per_m2": {"r²SCAN+rVV10": -1.49, "r²SCAN": -1.49, "PBEsol": -1.42, "LDA": -1.47}, "e31_C_per_m2": {"r²SCAN+rVV10": -2.49, "r²SCAN": -3.02, "PBEsol": -2.39, "LDA": -1.81}, "e32_C_per_m2": {"r²SCAN+rVV10": -1.86, "r²SCAN": -1.97, "PBEsol": -1.8, "LDA": -1.63}, "e15_C_per_m2": {"r²SCAN+rVV10": -0.41, "r²SCAN": -0.52, "PBEsol": -0.41, "LDA": -0.29}, "e24_C_per_m2": {"r²SCAN+rVV10": 0.69, "r²SCAN": 0.67, "PBEsol": 0.75, "LDA": 0.78}, "d33f_pm_per_V": {"r²SCAN+rVV10": -1.32, "r²SCAN": -1.55, "PBEsol": -1.1, "LDA": -0.76}, "C11_C22_C33_GPa": {"r²SCAN+rVV10": [318, 385, 380], "r²SCAN": [278, 380, 379], "PBEsol": [309, 370, 366], "LDA": [359, 391, 382]}, "C23_C13_C12_GPa": {"r²SCAN+rVV10": [116, 83, 112], "r²SCAN": [113, 68, 95], "PBEsol": [115, 85, 111], "LDA": [124, 106, 135]}, "C44_C55_C66_GPa": {"r²SCAN+rVV10": [86, 75, 117], "r²SCAN": [84, 65, 110], "PBEsol": [80, 70, 110], "LDA": [85, 81, 122]}, "gap_eV": {"r²SCAN+rVV10": 4.52, "r²SCAN": 4.54, "PBEsol": 3.98, "LDA": 3.98, "HSE06": 5.65}, "lattice_constants_A": {"r²SCAN+rVV10": [5.299, 5.082, 5.096], "r²SCAN": [5.317, 5.093, 5.11], "PBEsol": [5.29, 5.076, 5.088], "LDA": [5.243, 5.038, 5.046]}, "what_explains_them_in_r²SCAN+rVV10": {"angles_deg": [91.4, 91.4, 91.3], "volume_per_cation_site_A3": 34.28, "density_g_per_cm3": 8.083, "by_element": {"Hf": {"coordination": 6.7, "bond_A": 2.143, "bader_charge_e": 2.74, "mean_born_charge_e": 5.25, "shift_against_O_pm_per_MV_per_cm": 0.87, "shift_against_O_pm_per_percent_of_strain": -1.06}, "Zr": {"coordination": 6.6, "bond_A": 2.154, "bader_charge_e": 2.69, "mean_born_charge_e": 5.33, "shift_against_O_pm_per_MV_per_cm": 0.95, "shift_against_O_pm_per_percent_of_strain": -1.14}, "O": {"coordination": 3.4, "bond_A": 2.148, "bader_charge_e": -1.36, "mean_born_charge_e": -2.64}}, "mean_stress_in_the_plane_GPa": 6.8, "anions'_mean_polar_shift_A": 0.267, "effective_polar_frequency_per_cm": 287, "ions'_part_of_the_permittivity_33": {"linear": 22.2, "between fields of ±1 MV/cm": 22.3}, "with_the_ions_clamped": {"e33_C_per_m2": 0.63, "C33_GPa": 422}, "ions'_part_of_e33_C_per_m2": {"linear": -2.12, "between strains of ±0.5%": -2.12}}}, "tetragonal (P4₂/nmc)": {"not_found": "It distorted past our own limits for counting it as that phase. It ended 0.30 Å rms from the pure tetragonal phase, with 0 atoms over 0.7 Å from its sites, and 40% of the way to the polar phase."}, "monoclinic (P2₁/c)": {"orientation": "It has its long axis (when stress-free) at about 55° to the film's normal, its twofold axis at about 55° to the film's normal and the normal within its obtuse angle.", "mean_static_permittivity": {"r²SCAN+rVV10": 19.8, "r²SCAN": 20.1, "PBEsol": 20.7, "LDA": 19.6}, "static_permittivity_normal_to_the_film": {"r²SCAN+rVV10": 20.5, "r²SCAN": 20.9, "PBEsol": 21.3, "LDA": 20.2}, "static_permittivity's_principal_values": {"r²SCAN+rVV10": [16.7, 20.8, 21.8], "r²SCAN": [16.6, 21.4, 22.3], "PBEsol": [17.1, 22.0, 23.0], "LDA": [16.5, 20.7, 21.8]}, "mean_optical_permittivity": {"r²SCAN+rVV10": 4.88, "r²SCAN": 4.85, "PBEsol": 5.3, "LDA": 5.31}, "gap_eV": {"r²SCAN+rVV10": 4.55, "r²SCAN": 4.54, "PBEsol": 3.96, "LDA": 3.96, "HSE06": 5.66}, "lattice_constants_A": {"r²SCAN+rVV10": [5.111, 5.321, 4.953], "r²SCAN": [5.132, 5.331, 4.966], "PBEsol": [5.105, 5.319, 4.942], "LDA": [5.056, 5.281, 4.903]}, "what_explains_them_in_r²SCAN+rVV10": {"angles_deg": [90.3, 95.3, 90.7], "volume_per_cation_site_A3": 33.53, "density_g_per_cm3": 8.263, "by_element": {"Hf": {"coordination": 6.7, "bond_A": 2.127, "bader_charge_e": 2.72, "mean_born_charge_e": 5.2, "shift_against_O_pm_per_MV_per_cm": 0.55}, "Zr": {"coordination": 6.7, "bond_A": 2.139, "bader_charge_e": 2.68, "mean_born_charge_e": 5.27, "shift_against_O_pm_per_MV_per_cm": 0.59}, "O": {"coordination": 3.4, "bond_A": 2.13, "bader_charge_e": -1.35, "mean_born_charge_e": -2.62}}, "mean_stress_in_the_plane_GPa": -2.1, "effective_polar_frequency_per_cm": 340, "ions'_part_of_the_permittivity_33": {"linear": 16.2, "between fields of ±1 MV/cm": 16.2}}}}, "changes": {"from": "Hf0.5Zr0.5O2, as a (111) film at 0% biaxial strain", "the polar phase's static permittivity normal to the film": {"r²SCAN+rVV10": 0.8, "r²SCAN": 1.0, "PBEsol": 0.9, "LDA": 0.8, "methods_agree_on_the_sign": "yes"}, "the polar phase's e33, in C/m²": {"r²SCAN+rVV10": 0.02, "r²SCAN": -0.12, "PBEsol": 0.02, "LDA": 0.14, "methods_agree_on_the_sign": "no"}, "the polar phase's d33 with its plane clamped, in pm/V": {"r²SCAN+rVV10": 0.86, "r²SCAN": 0.83, "PBEsol": 0.96, "LDA": 1.01, "methods_agree_on_the_sign": "yes"}}, "r²SCAN+rVV10_structure_of_the_polar_phase": {"cell_A": [[10.597, -0.119, -0.138], [-0.114, 10.162, -0.138], [-0.114, -0.119, 10.191]], "fractional_positions": {"Hf": "0.9840 0.9899 0.0003; 0.9840 0.9895 0.5006; 0.0157 0.7587 0.2490; 0.9837 0.4898 0.4997; 0.0152 0.2580 0.7479; 0.7345 0.7576 0.5006; 0.7345 0.2582 0.5008; 0.5156 0.7574 0.7477; 0.5152 0.7575 0.2480; 0.4834 0.4903 0.9999; 0.4835 0.4904 0.5001; 0.5151 0.2587 0.7483; 0.2668 0.9931 0.2507; 0.2346 0.7587 0.0009; 0.2348 0.7582 0.5005; 0.2347 0.2578 0.0002", "Zr": "0.0147 0.7575 0.7476; 0.9854 0.4903 0.0009; 0.0151 0.2564 0.2479; 0.7662 0.9950 0.7505; 0.7664 0.9936 0.2520; 0.7350 0.7576 0.0009; 0.7659 0.4939 0.7505; 0.7658 0.4945 0.2515; 0.7354 0.2584 0.0008; 0.4841 0.9901 0.0006; 0.4845 0.9896 0.5012; 0.5138 0.2580 0.2484; 0.2657 0.9941 0.7514; 0.2663 0.4944 0.7506; 0.2660 0.4951 0.2505; 0.2347 0.2571 0.5005", "O": "0.8623 0.8599 0.8749; 0.8856 0.8587 0.6243; 0.8631 0.8568 0.3751; 0.8875 0.8586 0.1257; 0.9340 0.5938 0.8244; 0.8200 0.5933 0.5715; 0.9351 0.5937 0.3241; 0.8185 0.5928 0.0724; 0.8629 0.3581 0.8735; 0.8861 0.3578 0.6246; 0.8614 0.3585 0.3755; 0.8861 0.3590 0.1253; 0.9342 0.0945 0.8251; 0.8187 0.0929 0.5712; 0.9349 0.0923 0.3258; 0.8198 0.0927 0.0734; 0.6122 0.8927 0.8749; 0.6357 0.8917 0.6249; 0.6133 0.8915 0.3760; 0.6352 0.8927 0.1255; 0.6824 0.6596 0.8205; 0.5704 0.6575 0.5728; 0.6825 0.6596 0.3218; 0.5686 0.6580 0.0735; 0.6122 0.3938 0.8755; 0.6352 0.3929 0.6244; 0.6128 0.3930 0.3766; 0.6348 0.3944 0.1243; 0.6817 0.1599 0.8205; 0.5695 0.1589 0.5731; 0.6830 0.1588 0.3227; 0.5699 0.1584 0.0726; 0.3618 0.8574 0.8748; 0.3858 0.8564 0.6253; 0.3617 0.8576 0.3742; 0.3851 0.8579 0.1260; 0.4349 0.5936 0.8242; 0.3193 0.5928 0.5710; 0.4349 0.5939 0.3245; 0.3188 0.5936 0.0712; 0.3625 0.3578 0.8743; 0.3870 0.3586 0.6250; 0.3622 0.3592 0.3743; 0.3858 0.3590 0.1237; 0.4338 0.0943 0.8236; 0.3184 0.0920 0.5725; 0.4336 0.0924 0.3238; 0.3182 0.0936 0.0740; 0.1130 0.8931 0.8766; 0.1354 0.8931 0.6239; 0.1135 0.8937 0.3759; 0.1357 0.8942 0.1251; 0.1829 0.6588 0.8229; 0.0710 0.6576 0.5715; 0.1828 0.6604 0.3212; 0.0699 0.6596 0.0737; 0.1134 0.3920 0.8753; 0.1344 0.3933 0.6244; 0.1123 0.3933 0.3753; 0.1367 0.3925 0.1240; 0.1824 0.1595 0.8214; 0.0689 0.1573 0.5738; 0.1830 0.1578 0.3209; 0.0699 0.1584 0.0707"}}, "run_times": ["one phase's search with PET-MAD, and its r²SCAN+rVV10 relaxations in our DFT code, 3 runs (96 atoms): 60 to 85 s each on 4 vCPUs (AMD EPYC).", "one phase's r²SCAN+rVV10 relaxations in our DFT code as a clamped film, with starts and steps from PET-MAD, 3 runs (96 atoms): 75 to 253 s each on 4 vCPUs (AMD EPYC).", "r²SCAN+rVV10 relaxations and responses to fields and strains, for 2 phases, in our DFT code (96 atoms): 3,639 s on 8 vCPUs (AMD EPYC).", "the phases relaxed again in r²SCAN, in our DFT code, with steps from PET-MAD (96 atoms): 170 s on 4 vCPUs (AMD EPYC).", "r²SCAN relaxations and responses to fields and strains, for 2 phases, in our DFT code (96 atoms): 1,901 s on 8 vCPUs (AMD EPYC).", "the phases relaxed again in PBEsol, in our DFT code, with steps from PET-MAD (96 atoms): 125 s on 4 vCPUs (AMD EPYC).", "PBEsol relaxations and responses to fields and strains, for 2 phases, in our DFT code (96 atoms): 1,191 s on 8 vCPUs (AMD EPYC).", "the phases relaxed again in LDA, in our DFT code, with steps from PET-MAD (96 atoms): 137 s on 4 vCPUs (AMD EPYC).", "LDA relaxations and responses to fields and strains, for 2 phases, in our DFT code (96 atoms): 1,114 s on 8 vCPUs (AMD EPYC).", "HSE06 single points in our DFT code, with a search for lower electronic states (96 atoms): 25 s on one H200."]}